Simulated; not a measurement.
{"formula": "BaScReO6", "space_group": "P312", "property": "relaxed structure and formation energy", "method": {"name": "r²SCAN", "program": "dft", "known_error": "On oxides and halides in our tests, it missed measured formation enthalpies by 0.07 eV per atom and volumes by 1% on average. Its competing phases and elements may have used any of our builds. Put on one zero, their energies agreed within 0.13 meV per atom in nine of ten, but about one magnetic run in fifty ended in another state."}, "notes": ["A learned potential took the relaxation's first steps, and DFT finished it. No distortion of lower symmetry was looked for, except any that an order of spins or orbitals brings, so the crystal may be unstable against one.", "The values with spin–orbit coupling rest on a further run, with no atom moved. All the others leave it out.", "The hull is built from a list of measured and predicted phases of these elements, in the same method. Most of those were relaxed by a learned potential and then loosely by DFT, which in a few left the potential's cell as it was.", "In our tests the cohesive energies of 22 transition metals missed by 0.4 eV per atom on average, and a compound carries its elements' errors in proportion.", "The formation energy is relative to bcc Ba, hcp Sc (ferromagnetic in r²SCAN, unlike the real metal; the moments lower that metal by about 40 meV per Sc atom), hcp Re and O₂ molecules.", "Our list of phases has no other structure of this formula, so none was compared.", "The gap in r²SCAN is typically 20 to 30% too narrow, by our tests."], "structure": {"cell": {"a": 5.344, "c": 5.622}, "sites": [["Ba", "1a", 0, 0, 0], ["Sc", "1d", "1/3", "2/3", 0.5], ["Re", "1f", "2/3", "1/3", 0.5], ["O", "6l", 0.4032, 0.029, 0.6935]], "relaxed_in": "r²SCAN", "before_relaxation": {"source": "a calculated one from the Alexandria database", "space_group": "P312", "cell": {"a": 5.401, "c": 5.705}, "sites": [["Ba", "1a", 0, 0, 0], ["Sc", "1d", "1/3", "2/3", 0.5], ["Re", "1f", "2/3", "1/3", 0.5], ["O", "6l", 0.4012, 0.0277, 0.693]]}}, "values": {"formation_energy_eV_per_atom": -2.73, "energy_above_hull_meV_per_atom": 66, "cohesive_energy_eV_per_atom": 6.14, "band_gap_eV": 2.61, "gap_is_direct": true, "least_direct_gap_eV": 2.61, "density_g_per_cm3": 5.55, "volume_Å3_per_atom": 15.45, "magnetic_order": "none", "formation_energy_with_spin_orbit_eV_per_atom": -2.723, "band_gap_with_spin_orbit_eV": 2.54, "least_direct_gap_with_spin_orbit_eV": 2.54, "dimensions_of_bonding": 3, "is_polar": false, "nearest_neighbours_Å": {"Re–O": 1.88, "Sc–O": 2.09, "Ba–O": 2.7}, "neighbours": {"Ba": "6 O at 2.70 Å [BaO₆ octahedron, angles 84 to 100°]", "Sc": "6 O at 2.09 Å [ScO₆ octahedron, angles 73 to 99°]", "Re": "6 O at 1.88 Å [ReO₆ octahedron, angles 83 to 99°]", "O": "1 Re at 1.88 Å, 1 Sc at 2.09 Å (Re–O–Sc 102°) and 1 Ba at 2.70 Å"}, "shortest_distances_of_other_pairs_Å": {"Sc–Re": 3.09}, "lowest_mixture_of_other_formulas": [{"formula": "BaRe2O8", "space_group": "P31m", "share_of_atoms": 0.407, "formation_energy_eV_per_atom": -2.205, "structure_is_by_analogy": true}, {"formula": "Ba6ScRe3O18", "space_group": "C2/m", "share_of_atoms": 0.346, "formation_energy_eV_per_atom": -2.734, "structure_is_by_analogy": true}, {"formula": "Sc2O3", "space_group": "Ia-3", "share_of_atoms": 0.247, "formation_energy_eV_per_atom": -3.857, "structure_is_from": "the Materials Project"}], "energy_above_that_mixture_meV_per_atom": 66}, "notes_on_the_results": {"notes": ["Through its 6 O, Ba shares corners with 6 Sc and 6 Re. Through its 6 O, Sc shares edges with 3 Re, and corners with 6 Ba. Through its 6 O, Re shares edges with 3 Sc, and corners with 6 Ba.", "No moments survive from a start with parallel spins.", "The band gap is direct, at Γ."]}, "run_times": {"relaxation_and_ground_state": ["The learned potential PET-MAD, first guess at the structure, which DFT may not use (9 atoms): 22 s on 4 vCPUs (Intel Xeon).", "r²SCAN single point, 3 runs (9 atoms): from 9 s (4×4×4 k-mesh) to 26 s (7×7×7 k-mesh) on 4 vCPUs (Intel Xeon), summing to 51 s.", "r²SCAN relaxation (9 atoms, 81 k-points, 6 steps): 15 s on 4 vCPUs (Intel Xeon).", "r²SCAN single point with band energies, 2 runs (9 atoms, 81 k-points): 9 s (bands at 3 k-points) and 18 s (bands at 65 k-points) on 4 vCPUs (Intel Xeon).", "r²SCAN+SOC single point with band energies (9 atoms, 4×4×4 k-mesh, bands at 8 k-points): 20 s on 4 vCPUs (Intel Xeon).", "Together these used 9.0 vCPU-minutes."]}}